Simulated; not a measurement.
{"formula": "C13H12F3IN2", "space_group": "P-1", "property": "spin–orbit splittings at the band edges", "method": {"name": "r²SCAN with spin–orbit coupling", "program": "dft", "known_error": "In our tests on 11 semiconductors with no atom heavier than tellurium, r²SCAN's split-off energies were typically 5% under the measured ones (in Carrier and Wei, arXiv:cond-mat/0403409), while its gaps are usually too narrow, and its spin splittings have had only one test against measurement (Sakano et al., arXiv:1205.3005)."}, "notes": ["The bands, and so the gap, were made self-consistent with spin–orbit coupling, with no atom moved.", "The crystal has an inversion, which with time reversal keeps every level twofold, so no band's spins are split.", "Coordinates of k are in the reciprocal axes of the conventional cell.", "The remaining notes are on the crystal's structure and ground state.", "In a crystal of molecules, the gap in r²SCAN+rVV10 was typically 35 to 45% narrower than by G₀W₀ in our tests."], "structure": {"cell": {"a": 7.228, "b": 9.194, "c": 10.394, "alpha": 73.44, "beta": 83.01, "gamma": 79.34}, "sites": [["C", "2i", -0.0034, 0.3697, 0.1903], ["C", "2i", 0.0215, 0.6861, 0.381], ["C", "2i", 0.0445, 0.1997, 0.8892], ["C", "2i", 0.0412, 0.0967, 0.2865], ["C", "2i", 0.0825, 0.7616, 0.7345], ["C", "2i", 0.1405, 0.763, 0.1482], ["C", "2i", 0.1709, 0.7072, 0.284], ["C", "2i", 0.1613, 0.2769, 0.6588], ["C", "2i", 0.1839, 0.3528, 0.1435], ["C", "2i", 0.1962, 0.219, 0.7931], ["C", "2i", 0.2269, 0.0938, 0.2356], ["C", "2i", 0.3403, 0.8903, 0.6112], ["C", "2i", 0.3868, 0.6047, 0.7075], ["H", "2i", -0.0074, -0.0099, 0.3412], ["H", "2i", 0.0712, 0.1547, 0.9948], ["H", "2i", 0.0863, 0.5166, 0.8309], ["H", "2i", 0.2449, 0.4533, 0.0848], ["H", "2i", 0.261, 0.9528, 0.5232], ["H", "2i", 0.3224, 0.9849, 0.2518], ["H", "2i", 0.3403, 0.1908, 0.822], ["H", "2i", 0.3418, 0.5312, 0.6549], ["H", "2i", 0.3369, 0.9677, 0.6748], ["H", "2i", 0.3892, 0.5448, 0.8147], ["H", "2i", 0.4861, 0.858, 0.5768], ["H", "2i", 0.4703, 0.3769, 0.3305], ["N", "2i", 0.2647, 0.7524, 0.6855], ["N", "2i", 0.3014, 0.2183, 0.1648], ["I", "2i", 0.3755, 0.7832, 0.0051], ["F", "2i", 0.0537, 0.6323, 0.511], ["F", "2i", 0.3034, 0.2979, 0.5628], ["F", "2i", 0.3451, 0.674, 0.3272]], "relaxed_in": "r²SCAN+rVV10", "starting_structure": "a measured one from the Crystallography Open Database"}, "values": {"r²SCAN_gap_without_the_coupling_eV": 3.6, "r²SCAN_gap_with_the_coupling_eV": 3.6, "valence_top_at": "zone-boundary point k = (0.5, 0, 0)", "conduction_bottom_at": "near k = (0.35, 0.38, −0.15)", "valence_spin_splitting_meV": 0, "valence_spin_splitting_coefficient_α_eV_Å": 0, "conduction_spin_splitting_meV": 0, "conduction_spin_splitting_coefficient_α_eV_Å": 0}, "ground_state": {"method": "r²SCAN+rVV10", "program": "dft", "energy_above_hull_meV_per_atom": 329, "magnetic_order": "none"}, "notes_on_the_results": {"notes": ["Without the coupling, neither edge is a threefold level that lies clear of the other bands, so no split-off energy is given."]}, "run_times": {"this_property": ["r²SCAN single point, 2 runs (62 atoms): 11 s (18 k-points) and 34 s (64 k-points) on 16 vCPUs (Intel Xeon).", "r²SCAN single point with band energies, 2 runs (62 atoms, 18 k-points): 44 s (bands at 95 k-points) and 52 s (bands at 83 k-points) on 16 vCPUs.", "r²SCAN+SOC single point with band energies (62 atoms, 18 k-points, with a search for the band edges over many further k-points): 44 s on 16 vCPUs (Intel Xeon).", "Together these used 49 vCPU-minutes."]}}